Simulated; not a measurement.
{"formula": "CdSiP2", "space_group": "I-42d", "property": "formation and cohesive energy", "units": {"formation energy": "eV per atom", "cohesive energy": "eV per atom"}, "notes": ["These energies are for 0 K, without zero-point motion, and without spin–orbit coupling unless their method names it.", "The starting structure is a calculated one from the Open Quantum Materials Database, with 8 atoms in the primitive cell.", "A method without structure_from relaxed the crystal itself. Its time sums all of its runs on this crystal, with any search of magnetic orders. A method with structure_from starts from that ground state, whose runs its time leaves out, and so does one with relaxed_again_from, which then relaxes the crystal by its own method. Runs on elements and free atoms, which many crystals share, are mostly left out too. Machines differ, so like runs' times can differ severalfold. K-points are counted before symmetry."], "calculated": {"the local density approximation": [{"method": "LDA", "program": "our DFT code", "notes": ["Its PAW files were made for PBE, and in tests two programs' LDA formation energies typically differed by 0.01 eV per atom, and by 0.02 in oxides."], "values": {"formation energy": -0.215}, "vCPU_hours": 0.042, "longest_run": "Our DFT code, LDA relaxation (8 atoms, 75 k-points, 5 steps): 16 s on 4 vCPUs (Intel Xeon)"}], "GGAs": [{"method": "AM05", "program": "VASP 6.6.1", "values": {"formation energy": -0.216}}, {"method": "BLYP", "program": "our DFT code", "values": {"formation energy": -0.236}, "vCPU_hours": 0.056, "longest_run": "Our DFT code, BLYP relaxation (8 atoms, 75 k-points, 6 steps): 21 s on 4 vCPUs (Intel Xeon)"}, {"method": "PBE", "program": "VASP 6.6.1", "values": {"formation energy": -0.227}}, {"method": "PBE", "program": "our DFT code", "values": {"formation energy": -0.228}, "vCPU_hours": 0.038, "longest_run": "Our DFT code, PBE relaxation (8 atoms, 75 k-points, 5 steps): 13 s on 4 vCPUs (Intel Xeon)"}, {"method": "PBEsol", "program": "our DFT code", "values": {"formation energy": -0.213}, "vCPU_hours": 0.04, "longest_run": "Our DFT code, PBEsol single point (8 atoms, 75 k-points, spin-polarised): 10 s on 4 vCPUs (Intel Xeon)"}, {"method": "PBEsol", "program": "VASP 6.6.1", "values": {"formation energy": -0.211}}, {"method": "revPBE", "program": "our DFT code", "values": {"formation energy": -0.219}, "vCPU_hours": 0.057, "longest_run": "Our DFT code, revPBE relaxation (8 atoms, 75 k-points, 5 steps): 16 s on 4 vCPUs (Intel Xeon)"}, {"method": "RPBE", "program": "our DFT code", "values": {"formation energy": -0.217}, "vCPU_hours": 0.046, "longest_run": "Our DFT code, RPBE relaxation (8 atoms, 75 k-points, 5 steps): 16 s on 4 vCPUs (Intel Xeon)"}], "GGAs with dispersion forces": [{"method": "BEEF-vdW", "program": "VASP 6.6.1", "values": {"formation energy": -0.218}}, {"method": "optB86b-vdW", "program": "VASP 6.6.1", "values": {"formation energy": -0.205}}, {"method": "optB88-vdW", "program": "VASP 6.6.1", "values": {"formation energy": -0.22}}, {"method": "PBE+D3", "program": "our DFT code", "values": {"formation energy": -0.206}, "vCPU_hours": 0.049, "longest_run": "Our DFT code, PBE+D3 relaxation (8 atoms, 75 k-points, 4 steps): 13 s on 4 vCPUs (Intel Xeon)"}, {"method": "rev-vdW-DF2", "program": "VASP 6.6.1", "values": {"formation energy": -0.207}}, {"method": "revPBE+D3", "program": "our DFT code", "values": {"formation energy": -0.174}, "vCPU_hours": 0.048, "longest_run": "Our DFT code, revPBE+D3 relaxation (8 atoms, 75 k-points, 5 steps): 14 s on 4 vCPUs (Intel Xeon)"}, {"method": "rVV10", "program": "VASP 6.6.1", "values": {"formation energy": -0.214}}, {"method": "vdW-DF-cx", "program": "VASP 6.6.1", "values": {"formation energy": -0.194}}, {"method": "vdW-DF2", "program": "VASP 6.6.1", "values": {"formation energy": -0.205}}, {"method": "vdW-DF3-opt2", "program": "VASP 6.6.1", "values": {"formation energy": -0.204}}], "meta-GGAs": [{"method": "LAK", "program": "VASP 6.6.1", "values": {"formation energy": -0.323}}, {"method": "MS2", "program": "VASP 6.6.1", "values": {"formation energy": -0.205}}, {"method": "OFR2", "program": "VASP 6.6.1", "notes": ["In our tests this functional took one or more elements, which it isn't run on, to energies that seem too low by over 0.1 eV per atom. A compound could do the same."], "values": {"formation energy": -0.242}}, {"method": "revTPSS", "program": "VASP 6.6.1", "notes": ["In our tests this functional took one or more elements, which it isn't run on, to energies that seem too low by over 0.1 eV per atom. A compound could do the same."], "values": {"formation energy": -0.171}}, {"method": "r²SCAN", "program": "our DFT code", "values": {"formation energy": -0.29, "cohesive energy": 3.42}, "vCPU_hours": 0.038, "longest_run": "Our DFT code, r²SCAN single point with band energies (8 atoms, 75 k-points, bands at 38 k-points): 8 s on 4 vCPUs (Intel Xeon)"}, {"method": "r²SCAN", "program": "VASP 6.6.1", "values": {"formation energy": -0.289, "cohesive energy": 3.42}}, {"method": "r²SCAN", "program": "ABINIT 10.8.3", "values": {"formation energy": -0.295}}, {"method": "r²SCAN+D3", "program": "our DFT code", "values": {"formation energy": -0.286}, "vCPU_hours": 0.081, "longest_run": "Our DFT code, r²SCAN+D3 single point (8 atoms, 75 k-points, spin-polarised): 23 s on 4 vCPUs (Intel Xeon)"}, {"method": "r²SCAN+D4", "program": "our DFT code", "values": {"formation energy": -0.289}, "vCPU_hours": 0.077, "longest_run": "Our DFT code, r²SCAN+D4 single point (8 atoms, 75 k-points, spin-polarised): 25 s on 4 vCPUs (Intel Xeon)"}, {"method": "r²SCAN+rVV10", "program": "our DFT code", "values": {"formation energy": -0.279, "cohesive energy": 3.59}, "vCPU_hours": 0.13, "longest_run": "Our DFT code, r²SCAN+rVV10 single point (8 atoms, 75 k-points, spin-polarised): 38 s on 4 vCPUs (Intel Xeon)"}, {"method": "r²SCAN-L", "program": "VASP 6.6.1", "notes": ["In our tests this functional took one or more elements, which it isn't run on, to energies that seem too low by over 0.1 eV per atom. A compound could do the same."], "values": {"formation energy": -0.258}}, {"method": "SCAN", "program": "VASP 6.6.1", "values": {"formation energy": -0.277}}], "hybrid functionals": [{"method": "B3LYP", "program": "our DFT code", "values": {"formation energy": -0.29}, "vCPU_hours": 0.69, "longest_run": "Our DFT code, B3LYP relaxation (8 atoms, 32 k-points, 5 steps): 97 s on 16 vCPUs (AMD EPYC)"}, {"method": "HSE06", "program": "our DFT code", "values": {"formation energy": -0.274}, "vCPU_hours": 0.18, "longest_run": "Our DFT code, HSE06 single point with band energies (8 atoms, 75 k-points, bands at 3 k-points): 20 s on 16 vCPUs (AMD EPYC)"}, {"method": "HSE06", "program": "VASP 6.6.1", "values": {"formation energy": -0.277}}, {"method": "HSE06+D3", "program": "our DFT code", "values": {"formation energy": -0.254}, "vCPU_hours": 0.89, "longest_run": "Our DFT code, HSE06+D3 relaxation (8 atoms, 32 k-points, 4 steps): 2.0 min on 16 vCPUs (Intel Xeon)"}, {"method": "HSEsol", "program": "our DFT code", "values": {"formation energy": -0.267}, "vCPU_hours": 0.47, "longest_run": "Our DFT code, HSEsol single point with band energies (8 atoms, 75 k-points, bands at 4 k-points): 46 s on 16 vCPUs (Intel Xeon)"}, {"method": "PBE0", "program": "our DFT code", "values": {"formation energy": -0.28}, "vCPU_hours": 0.49, "longest_run": "Our DFT code, PBE0 relaxation (8 atoms, 32 k-points, 3 steps): 61 s on 16 vCPUs (AMD EPYC)"}, {"method": "r²SCAN0", "program": "our DFT code", "values": {"formation energy": -0.321}, "vCPU_hours": 0.35, "longest_run": "Our DFT code, r²SCAN0 relaxation (8 atoms, 32 k-points, 4 steps): 42 s on 16 vCPUs (AMD EPYC)"}, {"method": "r²SCANh", "program": "our DFT code", "values": {"formation energy": -0.303}, "vCPU_hours": 0.36, "longest_run": "Our DFT code, r²SCANh relaxation (8 atoms, 32 k-points, 4 steps): 41 s on 16 vCPUs (AMD EPYC)"}]}, "notes_on_the_results": {"notes_on_several_methods": [{"methods": ["LAK", "MS2", "OFR2", "revTPSS", "r²SCAN in our DFT code", "r²SCAN-L", "SCAN", "HSE06 in our DFT code"], "note": "Its formation energy is from hcp Cd (space group P6_3/mmc), Si (space group Fd-3m) and black P (space group Cmce; measured enthalpies usually start from red P or else from white P, which lies higher)."}]}}